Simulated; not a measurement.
{"material": "amorphous C₅₃Si₄₇ at 2.746 g/cm³", "family": "covalent amorphous films", "design": {"base": "C", "second": "Si", "second_percent": 47, "third": null, "third_percent": 0, "fourth": null, "fourth_percent": 0, "packing": 105}, "nominal_atomic_percent": {"C": 53.0, "Si": 47.0}, "method": "One cell of this glass, which learned potentials quenched from the melt and DFT then relaxed. One cell's values scatter about the glass's. Springs hindered gas molecules from forming while it was hot, and where there is Si they also hinder any O from bonding to C or H. The density is an input. So fast a quench leaves far more dangling bonds than a real film has, and the composition may really crystallise or unmix. VASP then calculated the cells in r²SCAN+rVV10 at one k-point, without spin. A cell counts as relaxed if no force is over 0.15 eV/Å. A learned potential proposes how the ions follow a strain or a field, and directions in which it slides are pinned. That can leave one cell's modulus a fifth too high. The moduli are Voigt's averages, an upper bound. Neighbours are counted within 0.4 Å of the sum of their covalent radii but not across four-membered rings, and their means are over the atoms other than hydrogen. The mean bond length averages each kind of bond's median, and leaves out bonds to hydrogen. The formation energy is from the elements' crystals and molecules, whose runs had their own cutoff and k-meshes, with no correction. The electrons' responses are plain r²SCAN's. The spectrum is of independent electrons on a finer mesh, with the empty bands raised by HSE06's shift. The index is at 633 nm, from ε∞ in a finite field, with that spectrum's dispersion. A defect's absorption can pull a cell's index below √ε∞.", "check_against_measurements": {"summary": "Against measurements on deposited films, at their measured densities, this method's mean error, and its root-mean-square error in a change, were: Young's modulus 15% high and 31% (9 cases, and 4 with no value); index 31% high and 76% (10 cases, and 7 with no value); dielectric constant κ 4% low and 23% (13 cases, and 1 with no value). Over amorphous materials of all sorts, they were 1% high and 2% for 50 bond lengths, and 1% high and 13% for 53 coordination numbers. The index did no better than predicting no change. No formation energy or thermal conductivity was compared.", "properties": {"Young's modulus": {"bar": "missed, with an error in a change of 31%, against a bar of 22% and 143% for predicting no change", "least_change_taken_as_resolved": "37%"}, "dielectric constant κ": {"bar": "missed, with an error in a change of 23%, against a bar of 15% and 40% for predicting no change", "least_change_taken_as_resolved": "27%"}, "mean bond length": {"bar": "missed, with an error in a change of 2.7% among films, against a bar of 2% and 22% for predicting no change", "least_change_taken_as_resolved": "4%"}, "mean coordination number": {"bar": "missed, with an error in a change of 13% (15% among films), against a bar of 10% and 69% for predicting no change", "least_change_taken_as_resolved": "17%"}}, "failed": {"refractive index": "an error in a change of 76%, against a bar of 3.5% and 18% for predicting no change"}}, "atoms_in_the_cell": {"C": 53, "Si": 47}, "density_g_per_cm3": 2.746, "youngs_modulus_gpa": 266.748, "mean_coordination": 3.78, "mean_bond_length_angstrom": 1.896, "formation_energy_ev_per_atom": 0.232, "pressure_gpa": -6.76, "bulk_modulus_gpa": 134.402, "shear_modulus_gpa": 114.071, "hse06_gap_between_levels_at_gamma_ev": 0.231, "failures": ["It gave no response to a field. Its gap in r²SCAN is under 0.25 eV, which is too narrow for a finite field."], "structure_from_the_learned_potential": {"cubic_cell_side_angstrom": 10.577, "positions_angstrom": {"C": [[4.598, 4.425, 6.948], [8.036, 0.872, 4.89], [9.549, 0.612, 2.363], [10.378, 2.848, 6.134], [9.501, 1.092, 1.092], [2.871, 3.706, 10.379], [9.085, 5.632, 6.307], [10.479, 10.235, 9.187], [4.109, 6.063, 9.378], [6.273, 0.896, 1.15], [8.399, 8.471, 7.57], [4.12, 0.039, 6.245], [7.404, 8.461, 10.391], [0.104, 6.386, 0.622], [8.221, 4.624, 1.333], [4.045, 0.437, 4.918], [5.131, 8.419, 4.882], [5.452, 8.69, 8.326], [3.761, 9.704, 2.247], [9.865, 8.276, 4.717], [3.244, 7.44, 6.812], [0.823, 9.518, 6.654], [1.836, 1.014, 0.326], [7.532, 0.601, 9.085], [3.373, 7.192, 1.39], [2.081, 1.757, 7.877], [6.539, 0.341, 2.251], [5.405, 2.989, 4.354], [7.508, 6.643, 3.519], [4.373, 5.882, 4.256], [3.71, 2.347, 2.35], [2.537, 8.834, 9.421], [6.091, 3.406, 9.636], [0.937, 6.321, 9.937], [1.99, 7.888, 4.094], [10.518, 3.309, 9.717], [9.02, 0.514, 5.807], [10.469, 5.363, 3.692], [0.865, 9.156, 1.543], [6.443, 7.603, 0.491], [9.811, 1.448, 6.695], [2.476, 3.335, 4.983], [7.601, 3.711, 2.428], [9.221, 3.413, 8.929], [0.44, 7.135, 8.582], [7.958, 3.767, 3.756], [5.298, 4.918, 1.55], [4.387, 0.905, 9.303], [0.737, 3.411, 2.061], [7.007, 5.739, 8.552], [8.792, 8.715, 0.014], [7.421, 3.069, 6.839], [1.671, 4.826, 7.58]], "Si": [[4.254, 9.558, 9.521], [2.574, 3.736, 1.724], [0.941, 9.317, 4.763], [8.368, 1.904, 7.993], [3.457, 5.669, 7.637], [4.619, 4.485, 10.347], [2.773, 1.958, 9.69], [3.483, 7.334, 4.974], [0.304, 2.245, 0.616], [7.783, 4.33, 9.916], [1.321, 4.492, 9.415], [6.048, 1.522, 9.946], [5.595, 3.258, 2.485], [4.637, 8.83, 6.661], [5.727, 6.955, 9.256], [4.279, 4.279, 5.19], [0.523, 6.821, 4.69], [2.731, 7.058, 10.234], [9.114, 3.945, 6.996], [8.036, 10.473, 3.274], [9.745, 8.478, 8.9], [2.362, 8.395, 2.348], [6.15, 4.107, 7.806], [8.978, 0.08, 10.225], [1.611, 3.181, 6.675], [2.838, 0.785, 1.894], [4.707, 8.54, 0.989], [9.467, 9.256, 6.219], [7.723, 6.677, 7.057], [6.899, 6.036, 1.727], [1.292, 9.902, 10.415], [0.733, 0.098, 2.877], [0.611, 0.52, 7.649], [7.107, 9.35, 8.659], [3.72, 2.115, 4.207], [3.789, 1.17, 7.58], [0.719, 3.609, 4.073], [8.746, 5.345, 4.379], [7.139, 2.608, 5.029], [9.973, 7.97, 1.324], [4.796, 9.847, 3.741], [8.664, 8.153, 3.307], [6.125, 6.841, 4.799], [0.353, 6.071, 6.963], [1.809, 8.282, 7.74], [10.229, 4.998, 1.759], [3.84, 5.667, 2.398]]}}, "structure_relaxed_by_dft": {"cubic_cell_side_angstrom": 10.577, "positions_angstrom": {"C": [[4.575, 4.402, 6.967], [8.028, 0.893, 4.868], [9.559, 0.582, 2.358], [10.389, 2.862, 6.086], [9.518, 1.076, 1.092], [2.868, 3.718, 10.398], [9.1, 5.637, 6.314], [10.485, 10.253, 9.189], [4.104, 6.069, 9.39], [6.318, 0.952, 1.052], [8.391, 8.486, 7.561], [4.089, 0.013, 6.278], [7.41, 8.459, 10.401], [0.081, 6.388, 0.62], [8.228, 4.615, 1.327], [3.96, 0.403, 4.945], [5.115, 8.37, 4.921], [5.447, 8.691, 8.329], [3.799, 9.705, 2.237], [9.866, 8.264, 4.707], [3.221, 7.43, 6.837], [0.811, 9.525, 6.645], [1.861, 1.011, 0.328], [7.53, 0.603, 9.042], [3.39, 7.194, 1.389], [2.072, 1.781, 7.875], [6.701, 0.379, 2.087], [5.398, 2.969, 4.38], [7.508, 6.628, 3.523], [4.378, 5.861, 4.269], [3.724, 2.343, 2.361], [2.541, 8.848, 9.418], [6.086, 3.435, 9.63], [0.916, 6.343, 9.935], [1.995, 7.886, 4.097], [10.526, 3.301, 9.748], [9.023, 0.514, 5.766], [10.502, 5.362, 3.688], [0.878, 9.154, 1.552], [6.457, 7.592, 0.503], [9.806, 1.454, 6.671], [2.483, 3.341, 4.991], [7.575, 3.688, 2.44], [9.215, 3.411, 8.936], [0.434, 7.152, 8.59], [7.948, 3.779, 3.767], [5.313, 4.929, 1.562], [4.389, 0.933, 9.285], [0.732, 3.378, 2.102], [7.003, 5.764, 8.564], [8.796, 8.72, 0.013], [7.419, 3.091, 6.843], [1.67, 4.836, 7.595]], "Si": [[4.252, 9.592, 9.516], [2.567, 3.724, 1.739], [0.93, 9.316, 4.757], [8.37, 1.913, 7.974], [3.439, 5.661, 7.658], [4.622, 4.491, 10.369], [2.769, 1.973, 9.69], [3.464, 7.299, 4.998], [0.335, 2.232, 0.622], [7.786, 4.344, 9.907], [1.31, 4.491, 9.436], [6.048, 1.562, 9.875], [5.611, 3.267, 2.508], [4.615, 8.798, 6.688], [5.71, 6.964, 9.245], [4.268, 4.261, 5.198], [0.532, 6.817, 4.686], [2.728, 7.055, 10.24], [9.124, 3.942, 6.989], [8.013, 10.445, 3.271], [9.746, 8.513, 8.884], [2.374, 8.386, 2.346], [6.153, 4.126, 7.814], [8.962, 0.106, 10.205], [1.615, 3.201, 6.681], [2.857, 0.792, 1.898], [4.726, 8.538, 0.984], [9.464, 9.249, 6.202], [7.741, 6.675, 7.07], [6.92, 6.022, 1.73], [1.305, 9.914, 10.413], [0.759, 0.078, 2.871], [0.613, 0.539, 7.639], [7.104, 9.364, 8.637], [3.719, 2.099, 4.222], [3.777, 1.21, 7.557], [0.721, 3.6, 4.091], [8.778, 5.342, 4.373], [7.133, 2.625, 5.035], [9.967, 7.975, 1.329], [4.647, 9.752, 3.837], [8.645, 8.142, 3.31], [6.11, 6.796, 4.787], [0.351, 6.073, 6.96], [1.796, 8.296, 7.748], [10.22, 4.955, 1.757], [3.849, 5.66, 2.407]]}}, "run_times": ["melt and quenches on learned NEPs in LAMMPS, and an anneal on PET-MAD-S 1.6, 6 runs (100 atoms): 4,936 to 5,746 s each on 4 vCPUs (AMD EPYC).", "r²SCAN+rVV10 relaxation in VASP, 5 runs (100 atoms): 515 to 821 s each on 16 vCPUs (AMD EPYC).", "a step, with no result, 3 runs: 54 to 62 s each on 16 vCPUs (AMD EPYC, Intel Xeon).", "r²SCAN+rVV10 elastic constants in VASP, 5 runs (100 atoms): 575 to 964 s each on 16 vCPUs (AMD EPYC).", "HSE06 levels in VASP, 3 runs (100 atoms): 99 to 679 s each on 16 vCPUs (AMD EPYC).", "r²SCAN optical spectrum in VASP, 3 runs (100 atoms): 571 to 1,218 s each on 16 vCPUs (AMD EPYC)."]}